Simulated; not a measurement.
{"formula": "Ge(SeO3)2", "space_group": "Pa-3", "property": "point defect", "of": {"defect": "Cl on O's site"}, "method": {"name": "HSE06 supercell at one k-point, with the atoms held where r²SCAN left them after a search in PBEsol, and corrected for its size", "program": "VASP 6.6.1, with our DFT code for the band gap and the permittivities, and pydefect 0.10.1 for the correction"}, "notes": ["Charges from +1 to −1 were calculated, in a supercell of 72 atoms whose images lie 11.0 Å apart. There, at one mean-value k-point, away from Γ, VASP relaxed eleven defect structures with PBEsol, and then, with r²SCAN, the best at each charge that the defect held. A relaxation stops, often at its first step in the second functional, once it is predicted to gain under 4 meV more in the first or 8 meV in the second, and that gain is counted. One that runs out of steps may have up to 50 meV left. The size correction (after Kumagai and Oba) uses a static permittivity of 7.7.", "Only the nearest neighbours are listed, so longer bonds may be left out.", "The remaining notes are on the crystal's structure and ground state.", "The gap in r²SCAN is typically 20 to 30% too narrow, by our tests."], "caution": "Some of these results are doubtful; see the notes after them.", "values": {"host_band_gap_eV": 5.09, "stable_charges": [1, 0, -1], "transition_levels": [{"charges": "+1/0", "above_valence_band_eV": 2.88, "below_conduction_band_eV": 2.21}, {"charges": "0/-1", "above_valence_band_eV": 4.09, "below_conduction_band_eV": 1.01}]}, "structure": {"cell": {"a": 7.799}, "sites": [["Ge", "4a", 0, 0, 0], ["Se", "8c", 0.3297, 0.3297, 0.3297], ["O", "24d", 0.0279, 0.7384, 0.4699]], "relaxed_in": "r²SCAN", "starting_structure": "a calculated one from the Materials Project"}, "ground_state": {"method": "r²SCAN", "program": "our DFT code", "energy_above_hull_meV_per_atom": 5, "magnetic_order": "none"}, "notes_on_the_results": {"notes": ["VASP then ran HSE06 on three of the defect's structures and on the perfect cell, with the atoms held. Those are the states that were stable in r²SCAN or might become so, and the hybrid hasn't tested any other charge. The valence-band top is the perfect cell's highest level, moved by r²SCAN's step from its k-point to the true top, and the gap of 5.1 eV is HSE06's by our DFT code.", "As the Fermi level rises through the gap, the defect's charge goes from +1 to 0, then −1. (+1/0) lies 2.88 eV above the valence-band top and 2.21 eV below the conduction-band bottom. (0/−1) lies 4.09 eV above the valence-band top and 1.01 eV below the conduction-band bottom.", "Counting from the valence-band top, the study from r²SCAN's energies, in the same gap, has (+1/0) at 2.86 eV; (0/−1) at 4.08 eV.", "At a charge of +1, it has 1 Se at 2.25 Å and 1 Ge at 2.47 Å, where O had 1 Se at 1.71 Å and 1 Ge at 1.89 Å, and lies 0.6 Å off the site, and one O atom has moved 0.7 Å away from the defect's site. At a charge of 0, with one unpaired electron and 66% of the atoms' spin on one Se, it has 1 Ge at 2.23 Å and 1 Se at 2.70 Å, where O had 1 Se at 1.71 Å and 1 Ge at 1.89 Å, and lies 0.6 Å off the site. At a charge of −1, it has 1 Ge at 2.21 Å, where O had 1 Se at 1.71 Å and 1 Ge at 1.89 Å (of which 1 Se is now 2.87 Å away), and lies 0.8 Å off the site.", "HSE06 often makes so wide a gap too narrow, by a few tenths of an eV or, in the widest, by over 2 eV, so levels may lie further from one edge or both than is given, and one just inside the true gap may be missed.", "The remaining notes are on the crystal's structure and ground state.", "The crystal lies 5 meV per atom above another structure of this formula, one from the Materials Project in space group P2_1/c."], "on_the_method": {"known_error": "Twenty donors' levels were 0.13 eV from measured ones on average, but the eight deeper than 0.1 eV were 0.3 off and the worst 1.2."}}, "run_times": {"this_property": ["Our DFT code, r²SCAN single point (36 atoms, 3×3×3 k-mesh): 11 s on 4 vCPUs (AMD EPYC).", "Our DFT code, HSE06 single point with band energies (36 atoms, 3×3×3 k-mesh, bands at 1 k-point): 56 s on 16 vCPUs (AMD EPYC).", "Our DFT code, r²SCAN single point with band energies (36 atoms, 54 k-points, bands at 4 k-points): 21 s on 4 vCPUs (AMD EPYC).", "Our DFT code, r²SCAN DFPT Γ-point phonons, permittivity and Born charges with their ground state (36 atoms, 3×3×3 k-mesh, further k-points of its own for the field's response): 76 s on 16 vCPUs (AMD EPYC).", "pydefect, finite-size charge corrections, 12 runs: 2 to 3 s each on 4 vCPUs (AMD EPYC), summing to 30 s.", "Its runs, timed or not, include those on the perfect crystal, and the semilocal search for the defect's structures."]}}